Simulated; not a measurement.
{"formula": "Ni6AlGe", "space_group": "P4/mmm", "property": "optical response and colour of a metal", "method": {"name": "r²SCAN", "program": "dft", "known_error": "In our tests on 21 metals, its reflectance near 633 nm missed the measured one by 4 percentage points in the median, but by 19 to 28 in copper, TiN and AuAl₂, and in an earlier test by 38 in VN."}, "notes": ["The spectrum is that of independent particles, without local fields or spin–orbit coupling. The free electrons' damping isn't calculated, but taken as 0.1 eV. The transitions between bands are smeared by 0.1 eV, and their lifetimes, which would smooth peaks and dips, are left out.", "A reflectance is a flat surface's at normal incidence, and the colour is that of its mirror reflection in daylight. They and ε are means over polarisations. The film is free-standing and has that mean ε, and the sunlight is AM1.5G. The sphere is far smaller than the wavelength, and a value for a range is a mean over photon energy.", "These are the figures of the magnetic order that is given, and can change much with that order. The plasma energy and colour can be far off if the moments are false.", "The lowest plasmon is taken as the first energy at which ε₁ rises through zero with an ε₂ under 2, or under 5 if that zero is sharp. The strongest peak of energy loss can lie far higher. Over 8 eV ε₁ often grazes zero, so the plasmon can be many eV wide, and another zero could have counted. Its energy hasn't been tested against measurement."], "caution": "The crystal's structure or ground state is in some doubt; see the notes after the results.", "structure": {"cell": {"a": 3.528, "c": 7.066}, "sites": [["Ni", "1a", 0, 0, 0], ["Ni", "1b", 0, 0, 0.5], ["Ni", "4i", 0, 0.5, 0.2501], ["Al", "1c", 0.5, 0.5, 0], ["Ge", "1d", 0.5, 0.5, 0.5]], "relaxed_in": "r²SCAN", "starting_structure": "a calculated one from the Materials Project"}, "values": {"unscreened_plasma_energy_of_free_electrons_eV": 2.81, "least_unscreened_plasma_energy_over_polarisations_eV": 2.72, "polarisation_of_plasmon_and_onset": "none, as they are those of the mean ε", "lowest_plasmon_eV": 19.08, "interband_onset_eV": null, "reflectance_percent": {"450 nm": 62, "550 nm": 68, "633 nm": 69, "650 nm": 69}, "permittivity_at_633_nm": {"ε1": -13, "ε2": 27}, "interband_ε2": {"0.5 eV": 30, "0.75 eV": 69, "1 eV": 73, "1.25 eV": 62, "1.5 eV": 48, "2 eV": 26, "3 eV": 8.4, "5 eV": 7.5}, "plasmonic_quality_−ε1/ε2_at_633_nm": 0.48, "colour_CIELAB": {"L*": 86, "a*": -3, "b*": 5, "C*": 6}, "sunlight_absorbed_by_an_opaque_piece_percent": 33, "daylight_through_a_10_nm_film_percent": 18, "width_of_hyperbolic_range_eV": 0.0, "absorption_of_a_small_sphere_in_water_um2_per_um3": {"400 to 700 nm": 17, "700 to 1350 nm": 2.7}, "mean_interband_ε2_from_800_to_2500_nm": 61}, "ground_state": {"method": "r²SCAN", "program": "dft", "energy_above_hull_meV_per_atom": 0, "magnetic_order": "ferromagnetic"}, "notes_on_the_results": {"notes": ["The free electrons' plasma energy is 2.81 eV (2.9 across c and 2.7 along c). The mean ε₁ first rises through zero at 0.33 eV, but with an ε₂ of 41 that is too damped to count as a plasmon. The lowest zero that is sharp, or has little loss, is the plasmon at 19.08 eV.", "Up to 8 eV, the mean ε₂ of the transitions between bands has local peaks of 78 at 0.9 eV and 8.6 at 4.7 eV. It is already over 1 at 0.3 eV, the lowest energy that is looked at, so no onset is given. A clear window, in which it stays under 1 just above the plasmon, is looked for only where the plasmon lies under 5 eV.", "Between 0.5 and 5 eV, a small sphere of it in water absorbs with its most prominent peak at 3.80 eV, where its cross-section for each volume is 50 μm² per μm³ and ε is −0.75 + 6.8i for the polarisation that absorbs most. The sphere's plasmon needs ε₁ near −3.5 and a small ε₂.", "From 5.26 eV to 5.73 eV, ε₁ is negative for one polarisation and positive for another. But to count as hyperbolic it has to be larger in size than ε₂ in both, and no such range is 0.05 eV wide. Within that stretch it comes nearest at 5.44 eV, where ε is 0.56 + 8.1i across c and −0.52 + 8.1i along c.", "The remaining notes are on the crystal's structure and ground state.", "DFT often gives a metal weak moments that the real one lacks, so this one's may not be real."]}, "run_times": {"this_property": ["r²SCAN single point with independent-particle optics (8 atoms, 968 k-points, 484-point k-mesh for the optics, 125 bands, k·p interpolation between the k-points, spin-polarised): 2.9 min on 4 vCPUs (AMD EPYC)."]}}